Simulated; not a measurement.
{"material": "amorphous SiO₂/largely crystalline HfO₂ with an oxide layer of 75% W and 25% Nb", "family": "dipole layers between amorphous silica and largely crystalline hafnia", "design": {"dopant": "W", "codopant": "Nb", "share": 25}, "added_cations_1e14_per_cm2": {"Nb": 1.81, "W": 5.44}, "method": "Learned potentials made this structure. NEP89 quenched the two films, and PET-MAD relaxed them, and then, with every mass set to 25 u, melted the middle of the stack at 5000 K, held it at 3200 K for 4.5 ps, cooled it to 1400 K in 9 ps and then to 100 K, and relaxed it. r²SCAN at 500 eV (PAW, Γ point, dipole correction) then relaxed it for up to 12 steps, towards 0.12 eV/Å. Atoms tagged 0 stayed where the potentials put them, and those tagged 2 moved as one body. The undoped stacks' and crystalline oxides' values were calculated beforehand in the DFT code, with the same PAW files. A threshold shift is the vacuum step of a blank, which is the same stack with a layer of HfO₂, less this stack's.", "check_against_measurements": "This method missed its check: for six elements, differences between mean shifts were 0.32 V off, where 0.25 was allowed and predicting no change gives 0.44. That supports a large change's direction, and not its size. The other quantities are unchecked. No measured shift was compared for Nb. No measured shift was compared for W.", "limits": "There is no silicon channel, gate metal or fixed charge, and the layer was put at the interface by hand. The potentials have no explicit long-range electrostatics. PET-MAD's energies favour large dipoles more than r²SCAN's do, so it probably exaggerates differences between layers. The slab's free faces can set its gap. The melt's height is fixed by an assumed volume for each oxide, which the added thickness mostly repeats.", "note": "This is one small glass. Its step scatters from glass to glass by 0.6 to 1.2 V, depending on the layer, so only the mean of many is a prediction. A state's shares are as the DFT code divides it among the atoms, and another division would give other shares.", "zero_of_the_shifts": "The blank only adds HfO₂ to HfO₂, which should shift nothing, yet its vacuum step lies 0.26 ± 0.05 V from that of the stack with no layer, for an unknown cause. So the zero of these shifts is unsure by about that much, and those from the blank were mostly more negative than the measured ones. This layer's mean shift is negative from the blank and positive from the stack with no layer, so the calculation doesn't show which way it moves a threshold.", "threshold_shift_of_all_cells_V": {"mean": -0.154, "standard_error": 0.077, "cells": 127, "mean_from_the_stack_with_no_layer": 0.11}, "r2SCAN": {"vacuum_step_hafnia_less_silica_eV": -1.492, "slab_gap_eV": 2.795, "highest_filled_state_shares": {"O": 0.96, "Si": 0.0, "Hf": 0.04, "W": 0.0, "Nb": 0.0}, "lowest_empty_state_shares": {"O": 0.34, "Si": 0.0, "Hf": 0.01, "W": 0.44, "Nb": 0.21}, "threshold_shift_V": -0.432, "largest_force_left_eV_per_angstrom": 0.097, "dopants": {"Nb": {"effective_coordination_number": 4.08, "oxygen_bond_angstrom": 1.9, "share_of_its_oxygens_on_Si": 0.11, "share_of_its_oxygens_on_Hf": 0.11}, "W": {"effective_coordination_number": 4.36, "oxygen_bond_angstrom": 1.822, "share_of_its_oxygens_on_Si": 0.12, "share_of_its_oxygens_on_Hf": 0.24}}, "Si_O_Si_bridges": 46, "oxygens_on_one_Si": 4, "O_O_bonds": 0}, "structure_from_the_learned_potentials": {"cell_angstrom": [10.5, 10.5, 31.0], "elements": "O O O O O Si O Si O O O O Si O Si O Si O Si O O O O Si O Si Si Si O Si O O O Si O Si Si O Si Si O O Si O O Si O Si O O O O O O O Si Si O O O O Si O O O O O O Si O O Si O O O O Hf O Hf Hf Hf Hf O O O O O O O Hf O O O O O O Hf O Hf Hf O O O O O O Hf O O O O Hf O Hf O O O Hf O Hf O O O O Hf O O O O O Hf Hf Hf O O Hf Hf O O Hf O Hf Hf Hf W O O O W O O O O O O O O W O O W W O Nb O O O O W O O O O Nb O", "tags": "1110100010101001100111111110100100011111110100100011001110100000010000101121112222212122212111212212111121221121212122222211221222121111121121121111111111111111111111111111111", "positions_angstrom": [[4.377, 1.786, 10.53], [2.287, 7.854, 10.218], [6.576, 5.149, 11.965], [7.817, 4.798, 8.264], [0.079, 4.047, 12.329], [1.522, 1.25, 6.513], [5.402, 3.393, 8.007], [4.64, 0.647, 6.644], [6.42, 10.486, 13.11], [2.52, 8.545, 5.693], [4.148, 4.377, 10.099], [1.077, 5.396, 6.994], [4.536, 0.386, 9.757], [9.558, 6.74, 8.225], [8.636, 4.002, 7.108], [9.622, 0.926, 9.681], [3.124, 8.365, 13.697], [3.071, 0.876, 6.399], [10.462, 2.067, 8.866], [4.39, 8.845, 12.861], [1.836, 8.538, 12.76], [7.607, 6.723, 10.093], [7.576, 8.063, 19.773], [10.019, 5.452, 11.743], [0.553, 1.336, 11.884], [1.163, 8.098, 11.371], [5.785, 9.305, 12.178], [1.106, 8.886, 6.41], [8.778, 6.216, 12.49], [4.436, 5.568, 6.012], [0.708, 10.421, 5.95], [0.675, 3.011, 9.962], [4.964, 9.688, 6.011], [10.241, 6.297, 6.806], [1.336, 2.779, 5.908], [7.713, 0.983, 13.211], [6.339, 3.881, 12.965], [8.681, 0.358, 12.071], [3.974, 3.186, 11.218], [10.01, 0.318, 11.159], [1.784, 2.16, 14.142], [9.522, 5.039, 10.256], [2.011, 4.146, 6.54], [0.093, 9.291, 11.023], [1.316, 8.785, 8.037], [4.153, 4.334, 8.492], [2.484, 3.209, 11.771], [5.995, 3.208, 6.483], [0.04, 7.7, 6.028], [4.352, 5.691, 7.633], [0.624, 6.608, 11.618], [8.444, 0.854, 14.686], [7.597, 3.036, 6.377], [9.241, 5.176, 6.138], [3.077, 10.194, 9.611], [0.936, 2.884, 11.551], [7.375, 6.546, 11.701], [9.753, 3.099, 7.849], [6.699, 7.947, 12.16], [5.626, 4.54, 5.618], [3.855, 8.33, 7.932], [4.02, 8.399, 6.302], [4.667, 7.1, 5.566], [5.421, 1.825, 5.879], [1.115, 1.322, 8.058], [5.493, 9.909, 10.675], [2.792, 3.655, 7.893], [5.012, 0.698, 8.228], [2.661, 8.774, 8.954], [3.067, 4.83, 5.498], [4.875, 3.381, 12.535], [8.626, 5.834, 9.194], [0.735, 5.443, 14.747], [4.055, 2.727, 20.013], [2.254, 2.046, 25.501], [2.418, 9.658, 17.787], [4.007, 9.436, 21.346], [5.706, 7.012, 17.973], [7.504, 8.444, 25.074], [2.252, 5.858, 23.978], [0.503, 8.445, 25.076], [0.504, 3.194, 25.076], [7.504, 6.971, 23.686], [9.23, 0.329, 21.785], [0.503, 9.696, 23.492], [5.754, 8.307, 21.545], [0.504, 1.722, 23.686], [5.755, 7.299, 25.5], [0.504, 4.445, 23.493], [5.734, 6.836, 20.085], [9.251, 9.738, 25.447], [2.984, 4.129, 15.65], [2.215, 5.618, 21.847], [2.24, 8.323, 21.67], [9.252, 2.046, 25.5], [9.335, 3.025, 21.493], [4.004, 8.444, 25.077], [7.502, 1.721, 23.686], [5.839, 1.695, 20.202], [5.753, 5.857, 23.978], [5.438, 7.893, 15.266], [5.822, 3.1, 21.69], [5.733, 5.596, 21.815], [3.936, 8.036, 19.839], [2.253, 7.297, 25.502], [9.253, 8.305, 21.649], [5.752, 0.608, 23.975], [9.253, 7.297, 25.501], [5.69, 0.344, 21.794], [2.341, 0.341, 21.757], [4.001, 4.444, 23.495], [0.499, 9.465, 21.344], [7.503, 9.695, 23.49], [2.295, 6.891, 20.239], [4.001, 9.694, 23.493], [7.32, 2.559, 12.925], [2.251, 9.739, 25.45], [2.253, 0.609, 23.976], [0.504, 6.972, 23.687], [9.253, 0.609, 23.975], [5.753, 2.048, 25.501], [5.753, 4.489, 25.452], [7.475, 0.303, 19.901], [9.306, 5.608, 21.815], [7.503, 3.193, 25.076], [4.004, 1.722, 23.687], [5.574, 1.582, 18.055], [4.003, 6.97, 23.69], [7.501, 4.444, 23.493], [2.25, 4.488, 25.453], [7.528, 4.202, 21.355], [9.254, 5.858, 23.977], [7.493, 9.428, 21.355], [0.497, 0.433, 19.925], [9.105, 1.158, 17.817], [2.275, 1.606, 20.069], [4.032, 4.205, 21.384], [9.253, 4.487, 25.449], [4.007, 0.242, 19.681], [9.148, 1.502, 20.027], [5.754, 9.739, 25.449], [0.475, 4.193, 21.428], [9.194, 6.904, 20.202], [4.003, 3.193, 25.077], [6.377, 8.057, 16.68], [0.576, 5.469, 19.808], [7.664, 6.717, 16.182], [3.792, 1.116, 15.94], [1.504, 9.294, 16.358], [0.63, 3.165, 16.742], [6.336, 4.514, 14.473], [2.13, 3.076, 21.495], [6.761, 4.054, 17.235], [3.151, 6.802, 14.283], [2.738, 9.346, 14.952], [9.369, 5.107, 17.792], [3.964, 5.566, 19.915], [7.5, 4.831, 15.909], [0.428, 2.985, 19.444], [8.872, 3.939, 15.413], [4.21, 0.56, 17.663], [2.183, 5.778, 15.535], [10.179, 8.975, 16.618], [2.166, 2.249, 15.792], [0.497, 7.974, 19.834], [0.769, 0.54, 15.975], [7.64, 9.483, 16.602], [1.79, 5.393, 17.513], [0.396, 4.343, 18.086], [5.093, 9.516, 17.328], [7.511, 5.608, 19.942], [7.519, 2.803, 19.835], [1.733, 7.464, 16.341], [9.146, 0.149, 16.347], [2.628, 1.679, 18.03]]}, "structure_after_r2SCAN": {"cell_angstrom": [10.5, 10.5, 31.0], "elements": "O O O O O Si O Si O O O O Si O Si O Si O Si O O O O Si O Si Si Si O Si O O O Si O Si Si O Si Si O O Si O O Si O Si O O O O O O O Si Si O O O O Si O O O O O O Si O O Si O O O O Hf O Hf Hf Hf Hf O O O O O O O Hf O O O O O O Hf O Hf Hf O O O O O O Hf O O O O Hf O Hf O O O Hf O Hf O O O O Hf O O O O O Hf Hf Hf O O Hf Hf O O Hf O Hf Hf Hf W O O O W O O O O O O O O W O O W W O Nb O O O O W O O O O Nb O", "tags": "1110100010101001100111111110100100011111110100100011001110100000010000101121112222212122212111212212111121221121212122222211221222121111121121121111111111111111111111111111111", "positions_angstrom": [[4.351, 1.801, 10.524], [2.257, 7.863, 10.218], [6.551, 5.168, 11.865], [7.817, 4.798, 8.264], [0.043, 4.055, 12.339], [1.522, 1.25, 6.513], [5.402, 3.393, 8.007], [4.64, 0.647, 6.644], [6.423, 10.524, 13.098], [2.52, 8.545, 5.693], [4.136, 4.394, 10.095], [1.077, 5.396, 6.994], [4.538, 0.406, 9.751], [9.558, 6.74, 8.225], [8.636, 4.002, 7.108], [9.607, 0.927, 9.655], [3.107, 8.526, 13.627], [3.071, 0.876, 6.399], [10.462, 2.067, 8.866], [4.343, 8.981, 12.746], [1.78, 8.614, 12.736], [7.622, 6.766, 10.069], [7.588, 8.397, 19.669], [9.992, 5.465, 11.758], [0.537, 1.325, 11.872], [1.124, 8.114, 11.358], [5.793, 9.361, 12.139], [1.106, 8.886, 6.41], [8.733, 6.233, 12.483], [4.436, 5.568, 6.012], [0.708, 10.421, 5.95], [0.644, 3.011, 9.976], [4.964, 9.688, 6.011], [10.241, 6.297, 6.806], [1.336, 2.779, 5.908], [7.698, 1.047, 13.16], [6.312, 3.932, 12.9], [8.65, 0.395, 12.026], [3.944, 3.202, 11.205], [9.987, 0.325, 11.132], [1.681, 2.37, 14.076], [9.503, 5.046, 10.271], [2.011, 4.146, 6.54], [0.039, 9.289, 10.996], [1.316, 8.785, 8.037], [4.153, 4.334, 8.492], [2.456, 3.227, 11.753], [5.995, 3.208, 6.483], [0.04, 7.7, 6.028], [4.352, 5.691, 7.633], [0.592, 6.627, 11.636], [8.452, 0.982, 14.62], [7.597, 3.036, 6.377], [9.241, 5.176, 6.138], [3.09, 10.185, 9.622], [0.907, 2.887, 11.568], [7.349, 6.576, 11.664], [9.753, 3.099, 7.849], [6.656, 7.968, 12.137], [5.626, 4.54, 5.618], [3.855, 8.33, 7.932], [4.02, 8.399, 6.302], [4.667, 7.1, 5.566], [5.421, 1.825, 5.879], [1.115, 1.322, 8.058], [5.552, 9.962, 10.632], [2.792, 3.655, 7.893], [5.012, 0.698, 8.228], [2.661, 8.774, 8.954], [3.067, 4.83, 5.498], [4.841, 3.421, 12.523], [8.626, 5.834, 9.194], [0.734, 5.704, 14.633], [4.061, 3.048, 19.894], [2.272, 2.389, 25.389], [2.48, 9.871, 17.699], [4.029, 9.764, 21.247], [5.696, 7.295, 17.876], [7.522, 8.786, 24.962], [2.27, 6.2, 23.867], [0.521, 8.788, 24.965], [0.522, 3.536, 24.964], [7.522, 7.313, 23.574], [9.246, 0.661, 21.676], [0.521, 10.038, 23.38], [5.777, 8.64, 21.452], [0.522, 2.065, 23.574], [5.772, 7.641, 25.388], [0.522, 4.788, 23.382], [5.753, 7.166, 19.995], [9.269, 10.08, 25.335], [2.974, 4.335, 15.526], [2.222, 5.951, 21.734], [2.258, 8.654, 21.565], [9.27, 2.389, 25.388], [9.349, 3.357, 21.397], [4.022, 8.786, 24.965], [7.52, 2.064, 23.574], [5.854, 2.031, 20.084], [5.771, 6.2, 23.866], [5.443, 8.199, 15.155], [5.834, 3.436, 21.563], [5.75, 5.929, 21.701], [3.959, 8.358, 19.753], [2.271, 7.64, 25.39], [9.267, 8.642, 21.542], [5.77, 0.951, 23.864], [9.271, 7.639, 25.39], [5.7, 0.683, 21.679], [2.367, 0.676, 21.643], [4.019, 4.786, 23.383], [0.518, 9.791, 21.242], [7.521, 10.037, 23.378], [2.315, 7.22, 20.14], [4.019, 10.036, 23.381], [7.29, 2.612, 12.855], [2.269, 10.081, 25.338], [2.27, 0.951, 23.865], [0.522, 7.314, 23.575], [9.271, 0.952, 23.863], [5.771, 2.39, 25.389], [5.77, 4.832, 25.34], [7.485, 0.635, 19.797], [9.334, 5.948, 21.704], [7.521, 3.536, 24.965], [4.021, 2.064, 23.575], [5.576, 1.882, 17.929], [4.021, 7.313, 23.578], [7.519, 4.787, 23.381], [2.268, 4.831, 25.341], [7.547, 4.531, 21.243], [9.271, 6.2, 23.865], [7.504, 9.763, 21.249], [0.518, 0.751, 19.827], [9.121, 1.403, 17.731], [2.291, 1.925, 19.96], [4.038, 4.527, 21.269], [9.271, 4.83, 25.338], [4.026, 0.551, 19.565], [9.16, 1.827, 19.93], [5.772, 10.082, 25.337], [0.487, 4.525, 21.325], [9.214, 7.245, 20.103], [4.021, 3.536, 24.966], [6.395, 8.295, 16.566], [0.585, 5.782, 19.678], [7.621, 6.923, 16.035], [3.785, 1.345, 15.823], [1.528, 9.518, 16.288], [0.635, 3.412, 16.657], [6.325, 4.622, 14.381], [2.14, 3.405, 21.375], [6.787, 4.278, 17.134], [3.202, 6.984, 14.234], [2.737, 9.544, 14.858], [9.397, 5.373, 17.638], [3.975, 5.885, 19.809], [7.506, 5.024, 15.782], [0.425, 3.291, 19.349], [8.883, 4.129, 15.306], [4.235, 0.823, 17.56], [2.178, 5.994, 15.448], [10.207, 9.191, 16.589], [2.175, 2.492, 15.693], [0.517, 8.301, 19.735], [0.79, 0.742, 15.908], [7.686, 9.677, 16.583], [1.851, 5.613, 17.421], [0.414, 4.616, 17.979], [5.143, 9.803, 17.217], [7.541, 5.937, 19.833], [7.541, 3.133, 19.726], [1.726, 7.675, 16.253], [9.179, 0.355, 16.292], [2.629, 1.938, 17.909]]}, "run_times": ["melt and quench of 2 cells with the learned potential PET-MAD, 64 runs (175 atoms): 2,221 to 6,387 s each on 4 vCPUs (AMD EPYC, Intel Xeon).", "r²SCAN relaxation, 128 runs (175 atoms): 112 to 1,471 s each on 16 vCPUs (AMD EPYC, Intel Xeon).", "HSE06 single point, 4 runs (175 atoms): 628 to 1,194 s each on 16 vCPUs (AMD EPYC, Intel Xeon)."]}